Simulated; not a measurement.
{"formula": "Y3AuZn", "space_group": "Cmcm", "property": "altermagnetism and spin splitting", "method": {"name": "r²SCAN", "program": "dft", "known_error": "Its classing of a given order agreed with a second analysis for all 137 antiferromagnets in our tests, so it is as sure as the calculated order and structure."}, "notes": ["The values leave out spin–orbit coupling.", "The remaining notes are on the crystal's structure and ground state.", "r²SCAN can give a metal moments that are too large, or that the real one lacks, and can choose the wrong order."], "values": {"is_altermagnet": false, "largest_spin_moment_within_a_sphere_μB": 0.25}, "structure": {"cell": {"a": 5.051, "b": 19.541, "c": 5.075}, "sites": [["Y", "4c", 0, 0.0667, 0.25], ["Y", "4c", 0, 0.2486, 0.25], ["Y", "4c", 0, 0.43, 0.25], ["Au", "4c", 0, 0.6601, 0.25], ["Zn", "4c", 0, 0.8442, 0.25]], "relaxed_in": "r²SCAN", "starting_structure": "a calculated one from the Alexandria database"}, "ground_state": {"method": "r²SCAN", "program": "dft", "energy_above_hull_meV_per_atom": 67, "magnetic_order": "antiferromagnetic"}, "notes_on_the_results": {"notes": ["In the calculated order, spins are parallel out to 3.64 Å, and opposed in all of the Y1–Y1 pairs at 5.05 Å and in none at 5.07 Å. An element's sites are numbered as they come in the structure. The real crystal's pattern can be another.", "It isn't an altermagnet, since a translation takes one spin's atoms to the other's, which makes the two spins' bands the same at every k-point. None of the orders that were searched is one."]}}